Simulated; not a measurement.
{"formula": "LaFeO3", "space_group": "Pnma", "property": "magnetic order and moments", "units": {"net spin moment": "μB per formula unit", "spin moment of Fe": "μB"}, "notes": ["An atom's calculated moment is the spin within a sphere whose radius is about 0.4 of its shortest bond. That isn't what is measured: in an ionic crystal it leaves out part of the ion's spin, a tenth in one test. So no difference from a measured moment is worked out.", "The measured volume is a single paper's, mostly at room temperature, and other papers' can differ from it by 1 or 2%.", "A ground state's magnetic order is among collinear orders.", "A ground state's net spin moment is of the spins alone.", "A ground state's spin moment of Fe is of the spin within an atomic sphere.", "A hybrid's magnetic order is among a few collinear orders from r²SCAN's search.", "The starting structure is a measured one from the Crystallography Open Database, with 20 atoms in the primitive cell.", "The ground states with a U are in r²SCAN+U (U = 2.5 eV on Fe) and PBE+U (U = 3.5 eV on Fe).", "Each ground state has the lowest of a few collinear magnetic orders, which needn't be the real crystal's.", "A method without structure_from relaxed the crystal itself. Its time sums all of its runs on this crystal, with any search of magnetic orders. A method with structure_from starts from that ground state, whose runs its time leaves out, and so does one with relaxed_again_from, which then relaxes the crystal by its own method. Runs on elements and free atoms, which many crystals share, are mostly left out too. Machines differ, so like runs' times can differ severalfold. K-points are counted before symmetry."], "notes_on_several_methods": [{"methods": ["LDA", "AM05", "PBEsol", "optB86b-vdW", "optB88-vdW", "rev-vdW-DF2", "vdW-DF-cx", "vdW-DF3-opt2"], "note": "The ground state's runs didn't search the filling of the open d or f shell, so a state of lower energy, perhaps with a gap, may have been missed."}], "calculated": {"the local density approximation": [{"method": "LDA", "program": "our DFT code", "values": {"magnetic order": "ferromagnetic", "net spin moment": 2.6, "spin moment of Fe": 2.12}, "vCPU_hours": 4.9, "longest_run": "Our DFT code, LDA single point (20 atoms, 96 k-points, spin-polarised, light settings): 3.2 min on 16 vCPUs (Intel Xeon)", "notes_on_the_results": {"notes": ["Its relaxed structure has space group Imma."]}}], "GGAs": [{"method": "AM05", "program": "VASP 6.6.1", "values": {"magnetic order": "ferromagnetic", "net spin moment": 2.93, "spin moment of Fe": 2.41}}, {"method": "BLYP", "program": "our DFT code", "qualified_as": {"net spin moment": "in its own antiferromagnetic order"}, "values": {"magnetic order": "antiferromagnetic", "net spin moment": 0.0, "spin moment of Fe": 3.57}, "vCPU_hours": 2.6, "longest_run": "Our DFT code, BLYP relaxation (20 atoms, 150 k-points, spin-polarised, 8 steps): 1.9 min on 16 vCPUs (Intel Xeon)"}, {"method": "PBE", "program": "VASP 6.6.1", "qualified_as": {"net spin moment": "in its own antiferromagnetic order"}, "values": {"magnetic order": "antiferromagnetic", "net spin moment": 0.0, "spin moment of Fe": 3.56}}, {"method": "PBE", "program": "our DFT code", "qualified_as": {"net spin moment": "in its own antiferromagnetic order"}, "values": {"magnetic order": "antiferromagnetic", "net spin moment": 0.0, "spin moment of Fe": 3.56}, "vCPU_hours": 2.3, "longest_run": "Our DFT code, PBE single point (40 atoms, 36 k-points, spin-polarised, light settings): 61 s on 4 vCPUs (Intel Xeon)"}, {"method": "PBEsol", "program": "our DFT code", "values": {"magnetic order": "ferromagnetic", "net spin moment": 2.89, "spin moment of Fe": 2.38}, "vCPU_hours": 8.5, "longest_run": "Our DFT code, PBEsol relaxation (40 atoms, 100 k-points, spin-polarised, 10 steps): 6.8 min on 16 vCPUs (AMD EPYC)", "notes_on_the_results": {"notes": ["Its relaxed structure has space group Imma."]}}, {"method": "PBEsol", "program": "VASP 6.6.1", "values": {"magnetic order": "ferromagnetic", "net spin moment": 2.89, "spin moment of Fe": 2.38}}, {"method": "revPBE", "program": "our DFT code", "qualified_as": {"net spin moment": "in its own antiferromagnetic order"}, "values": {"magnetic order": "antiferromagnetic", "net spin moment": 0.0, "spin moment of Fe": 3.61}, "vCPU_hours": 2.9, "longest_run": "Our DFT code, revPBE single point with band energies (20 atoms, 150 k-points, bands at 171 k-points, spin-polarised): 93 s on 16 vCPUs (AMD EPYC)"}, {"method": "RPBE", "program": "our DFT code", "qualified_as": {"net spin moment": "in its own antiferromagnetic order"}, "values": {"magnetic order": "antiferromagnetic", "net spin moment": 0.0, "spin moment of Fe": 3.62}, "vCPU_hours": 2.5, "longest_run": "Our DFT code, RPBE single point (40 atoms, 45 k-points, spin-polarised, light settings): 62 s on 16 vCPUs (Intel Xeon)"}], "GGAs with dispersion forces": [{"method": "BEEF-vdW", "program": "VASP 6.6.1", "qualified_as": {"net spin moment": "in its own antiferromagnetic order"}, "values": {"magnetic order": "antiferromagnetic", "net spin moment": 0.0, "spin moment of Fe": 3.64}}, {"method": "PBE+D3", "program": "our DFT code", "qualified_as": {"net spin moment": "in its own antiferromagnetic order"}, "values": {"magnetic order": "antiferromagnetic", "net spin moment": 0.0, "spin moment of Fe": 3.54}, "vCPU_hours": 2.7, "longest_run": "Our DFT code, PBE+D3 single point (40 atoms, 48 k-points, spin-polarised, light settings): 83 s on 16 vCPUs (Intel Xeon)"}, {"method": "revPBE+D3", "program": "our DFT code", "qualified_as": {"net spin moment": "in its own antiferromagnetic order"}, "values": {"magnetic order": "antiferromagnetic", "net spin moment": 0.0, "spin moment of Fe": 3.57}, "vCPU_hours": 3.2, "longest_run": "Our DFT code, revPBE+D3 relaxation (20 atoms, 180 k-points, spin-polarised, 6 steps): 1.9 min on 16 vCPUs (AMD EPYC)"}, {"method": "vdW-DF-cx", "program": "VASP 6.6.1", "values": {"magnetic order": "ferromagnetic", "net spin moment": 2.98, "spin moment of Fe": 2.46}, "notes_on_the_results": {"notes": ["Its relaxed structure has space group Imma, to within 0.1 Å."]}}, {"method": "vdW-DF2", "program": "VASP 6.6.1", "qualified_as": {"net spin moment": "in its own antiferromagnetic order"}, "values": {"magnetic order": "antiferromagnetic", "net spin moment": 0.0, "spin moment of Fe": 3.57}}, {"method": "vdW-DF3-opt2", "program": "VASP 6.6.1", "values": {"magnetic order": "ferromagnetic", "net spin moment": 2.92, "spin moment of Fe": 2.42}}], "meta-GGAs": [{"method": "LAK", "program": "VASP 6.6.1", "qualified_as": {"net spin moment": "in its own antiferromagnetic order"}, "values": {"magnetic order": "antiferromagnetic", "net spin moment": 0.0, "spin moment of Fe": 3.9}}, {"method": "r²SCAN", "program": "our DFT code", "qualified_as": {"net spin moment": "in its own antiferromagnetic order"}, "values": {"magnetic order": "antiferromagnetic", "net spin moment": 0.0, "spin moment of Fe": 3.8}, "vCPU_hours": 1.6, "H100_GPU_hours": 0.00098, "longest_run": "Our DFT code, r²SCAN single point (40 atoms, 45 k-points, spin-polarised, light settings): 29 s on 16 vCPUs (Intel Xeon)"}, {"method": "r²SCAN", "program": "VASP 6.6.1", "qualified_as": {"net spin moment": "in its own antiferromagnetic order"}, "values": {"magnetic order": "antiferromagnetic", "net spin moment": 0.0, "spin moment of Fe": 3.82}}, {"method": "r²SCAN", "program": "ABINIT 10.8.3", "qualified_as": {"net spin moment": "in its own antiferromagnetic order"}, "values": {"magnetic order": "antiferromagnetic", "net spin moment": 0.0, "spin moment of Fe": 3.79}}, {"method": "r²SCAN+D3", "program": "our DFT code", "qualified_as": {"net spin moment": "in its own antiferromagnetic order"}, "values": {"magnetic order": "antiferromagnetic", "net spin moment": 0.0, "spin moment of Fe": 3.79}, "vCPU_hours": 2.4, "longest_run": "Our DFT code, r²SCAN+D3 single point with band energies (20 atoms, 150 k-points, bands at 92 k-points, spin-polarised): 2.1 min on 16 vCPUs (Intel Xeon)"}, {"method": "r²SCAN+D4", "program": "our DFT code", "qualified_as": {"net spin moment": "in its own antiferromagnetic order"}, "values": {"magnetic order": "antiferromagnetic", "net spin moment": 0.0, "spin moment of Fe": 3.79}, "vCPU_hours": 2.4, "longest_run": "Our DFT code, r²SCAN+D4 single point with band energies (20 atoms, 150 k-points, bands at 92 k-points, spin-polarised): 76 s on 16 vCPUs (Intel Xeon)"}, {"method": "r²SCAN+rVV10", "program": "our DFT code", "qualified_as": {"net spin moment": "in its own antiferromagnetic order"}, "values": {"magnetic order": "antiferromagnetic", "net spin moment": 0.0, "spin moment of Fe": 3.79}, "vCPU_hours": 2.1, "longest_run": "Our DFT code, r²SCAN+rVV10 single point with band energies (20 atoms, 150 k-points, bands at 64 k-points, spin-polarised): 40 s on 16 vCPUs (Intel Xeon)"}], "functionals with a Hubbard U": [{"method": "PBE+U", "program": "our DFT code", "qualified_as": {"net spin moment": "in its own antiferromagnetic order"}, "values": {"magnetic order": "antiferromagnetic", "net spin moment": 0.0, "spin moment of Fe": 3.83}, "vCPU_hours": 1.8, "longest_run": "Our DFT code, PBE+U single point (40 atoms, 32 k-points, spin-polarised, light settings): 55 s on 4 vCPUs (Intel Xeon)"}, {"method": "r²SCAN+U", "program": "our DFT code", "qualified_as": {"net spin moment": "in its own antiferromagnetic order"}, "values": {"magnetic order": "antiferromagnetic", "net spin moment": 0.0, "spin moment of Fe": 3.93}, "vCPU_hours": 1.2, "H100_GPU_hours": 0.00092, "longest_run": "Our DFT code, r²SCAN+U single point (40 atoms, 12 k-points, spin-polarised, light settings): 1.7 min on 4 vCPUs (AMD EPYC 7R43)"}, {"method": "PBEsol with its own U and V", "program": "our DFT code", "structure_from": "r²SCAN+U", "calculation": "linear response for U and V", "magnetic_order_of_its_ground_state": "antiferromagnetic", "values": {"spin moment of Fe": 3.88}, "vCPU_hours": 2.0, "longest_run": "Our DFT code, PBEsol+U+V self-consistent Hubbard parameters by DFPT with ground states and bands (20 atoms, 2×2×2 k-mesh, 4-point q-mesh, spin-polarised): 7.4 min on 16 vCPUs (Intel Xeon)"}, {"method": "r²SCAN with its own U and V", "program": "our DFT code", "structure_from": "r²SCAN+U", "calculation": "linear response for U and V in r²SCAN", "magnetic_order_of_its_ground_state": "antiferromagnetic", "values": {"spin moment of Fe": 4.0}, "vCPU_hours": 25, "longest_run": "Our DFT code, r²SCAN+U+V self-consistent Hubbard parameters by finite-difference linear response in the cell and a supercell, with ground states and bands (160 atoms, 1 k-point, spin-polarised): 25 min on 60 vCPUs (Intel Xeon)"}], "hybrid functionals": [{"method": "B3LYP", "program": "our DFT code", "qualified_as": {"net spin moment": "in its own antiferromagnetic order"}, "values": {"magnetic order": "antiferromagnetic", "net spin moment": 0.0, "spin moment of Fe": 3.92}, "vCPU_hours": 5.1, "H100_GPU_hours": 0.00098, "longest_run": "Our DFT code, B3LYP single point (20 atoms, 24 k-points, spin-polarised): 3.0 min on 16 vCPUs (AMD EPYC)"}, {"method": "HSE06", "program": "our DFT code", "qualified_as": {"net spin moment": "in its own antiferromagnetic order"}, "values": {"magnetic order": "antiferromagnetic", "net spin moment": 0.0, "spin moment of Fe": 3.97}, "vCPU_hours": 4.4, "H100_GPU_hours": 0.00098, "longest_run": "Our DFT code, HSE06 single point (20 atoms, 24 k-points, spin-polarised): 2.0 min on 16 vCPUs (AMD EPYC)"}, {"method": "HSE06+D3", "program": "our DFT code", "qualified_as": {"net spin moment": "in its own antiferromagnetic order"}, "values": {"magnetic order": "antiferromagnetic", "net spin moment": 0.0, "spin moment of Fe": 3.96}, "vCPU_hours": 5.5, "longest_run": "Our DFT code, HSE06+D3 single point (20 atoms, 24 k-points, spin-polarised): 2.5 min on 16 vCPUs (AMD EPYC)"}, {"method": "HSEsol", "program": "our DFT code", "qualified_as": {"net spin moment": "in its own antiferromagnetic order"}, "values": {"magnetic order": "antiferromagnetic", "net spin moment": 0.0, "spin moment of Fe": 3.94}, "vCPU_hours": 12, "H100_GPU_hours": 0.00098, "longest_run": "Our DFT code, HSEsol relaxation (20 atoms, 24 k-points, spin-polarised, 6 steps): 13 min on 16 vCPUs (Intel Xeon)"}, {"method": "PBE0", "program": "our DFT code", "qualified_as": {"net spin moment": "in its own antiferromagnetic order"}, "values": {"magnetic order": "antiferromagnetic", "net spin moment": 0.0, "spin moment of Fe": 3.98}, "vCPU_hours": 6.3, "H100_GPU_hours": 0.00098, "longest_run": "Our DFT code, PBE0 single point (20 atoms, 24 k-points, spin-polarised): 5.9 min on 16 vCPUs (Intel Xeon)"}, {"method": "r²SCAN0", "program": "our DFT code", "qualified_as": {"net spin moment": "in its own antiferromagnetic order"}, "values": {"magnetic order": "antiferromagnetic", "net spin moment": 0.0, "spin moment of Fe": 4.05}, "vCPU_hours": 6.5, "H100_GPU_hours": 0.00098, "longest_run": "Our DFT code, r²SCAN0 single point (20 atoms, 24 k-points, spin-polarised): 6.2 min on 16 vCPUs (Intel Xeon)"}, {"method": "r²SCANh", "program": "our DFT code", "qualified_as": {"net spin moment": "in its own antiferromagnetic order"}, "values": {"magnetic order": "antiferromagnetic", "net spin moment": 0.0, "spin moment of Fe": 3.92}, "vCPU_hours": 5.0, "H100_GPU_hours": 0.00098, "longest_run": "Our DFT code, r²SCANh single point (20 atoms, 24 k-points, spin-polarised): 2.7 min on 16 vCPUs (AMD EPYC)"}]}, "without_a_value": [{"methods": ["rVV10 in VASP"], "why": "It gave no result. The electrons did not reach self-consistency."}, {"methods": ["SCAN in VASP"], "why": "Our set-up doesn't run it."}, {"methods": ["revTPSS in VASP"], "why": "It gave no result. The electrons settled in another state when the bands were calculated."}, {"methods": ["MS2 in VASP"], "why": "It gave no result. It was stopped before it finished."}, {"methods": ["r²SCAN-L in VASP"], "why": "Our set-up doesn't run it."}, {"methods": ["OFR2 in VASP"], "why": "Our set-up doesn't run it."}]}